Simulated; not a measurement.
{"formula": "La3RuBi", "space_group": "P6_3/mmc", "property": "relaxed structure and formation energy", "method": {"name": "r²SCAN+rVV10", "program": "our DFT code", "known_error": "On compounds with a large volume per atom in our tests, it missed measured formation enthalpies by 0.06 eV per atom and volumes by 1.7% on average. Its competing phases and elements may have used any of our builds. Put on one zero, their energies agreed within 0.13 meV per atom in nine of ten, but about one magnetic run in fifty ended in another state."}, "notes": ["A learned potential took the relaxation's first steps, and DFT finished it. No distortion of lower symmetry was looked for, except any that an order of spins or orbitals brings, so the crystal may be unstable against one.", "The values with spin–orbit coupling rest on a further run, with no atom moved. All the others leave it out. In our tests on six compounds, our DFT code and VASP differed by 0.01 eV per atom on average in the coupling's effect on the formation energy.", "The hull is built from a list of measured and predicted phases of these elements, in the same method. Most of those were relaxed by a learned potential and then loosely by DFT, which in a few left the potential's cell as it was.", "In our tests the cohesive energies of 22 transition metals missed by 0.4 eV per atom on average, and a compound carries its elements' errors in proportion.", "Without spin–orbit coupling, which lowers free atoms of Tl, Pb, Bi and Po, the cohesive energy is too high.", "The states at the Fermi level are averaged over about 0.1 eV.", "The formation energy is relative to double hcp La, hcp Ru and rhombohedral Bi."], "values": {"formation_energy_eV_per_atom": -0.676, "energy_above_hull_meV_per_atom": 59, "cohesive_energy_eV_per_atom": 5.06, "band_gap_eV": 0.0, "states_at_fermi_level_per_eV_per_atom": 0.85, "unenhanced_sommerfeld_coefficient_mJ_per_K2_per_mol_of_atoms": 2.0, "density_g_per_cm3": 8.09, "volume_Å3_per_atom": 29.82, "magnetic_order": "none", "formation_energy_with_spin_orbit_eV_per_atom": -0.66, "band_gap_with_spin_orbit_eV": 0.0, "states_at_fermi_level_with_spin_orbit_per_eV_per_atom": 0.86, "dimensions_of_bonding": 3, "is_polar": false, "nearest_neighbours_Å": {"La–Ru": 2.77, "La–Bi": 3.64}, "neighbours": {"La": "2 Ru at 2.77 Å (66° apart), 6 La (2 at 3.52 and 4 at 3.81 Å) and 4 Bi (2 at 3.64 and 2 at 3.78 Å)", "Ru": "6 La at 2.77 Å and 2 Ru at 3.02 Å", "Bi": "12 La (6 at 3.64 and 6 at 3.78 Å) [anticuboctahedron]"}, "lowest_mixture_of_other_formulas": [{"formula": "La5RuBi2", "space_group": "Pnma", "share_of_atoms": 0.8, "formation_energy_eV_per_atom": -0.823, "structure_is_from": "Alexandria"}, {"formula": "La2Ru", "space_group": "Pnma", "share_of_atoms": 0.15, "formation_energy_eV_per_atom": -0.296, "structure_is_from": "OQMD"}, {"formula": "Ru", "share_of_atoms": 0.05}], "energy_above_that_mixture_meV_per_atom": 27}, "structure": {"cell": {"a": 7.548, "c": 6.044}, "sites": [["La", "6h", 0.8221, 0.6442, 0.25], ["Ru", "2a", 0, 0, 0], ["Bi", "2c", "1/3", "2/3", 0.25]], "relaxed_in": "r²SCAN+rVV10", "before_relaxation": {"source": "a calculated one from the Open Quantum Materials Database", "space_group": "P6_3/mmc", "cell": {"a": 7.638, "c": 6.068}, "sites": [["La", "6h", 0.8226, 0.6452, 0.25], ["Ru", "2a", 0, 0, 0], ["Bi", "2c", "1/3", "2/3", 0.25]]}}, "notes_on_the_results": {"notes": ["The crystal lies 59 meV per atom above another structure of this formula, one built by analogy with a form of La₃RuSb, in space group Pnma. That structure has a formation energy of −0.735 eV per atom and 30.8 Å³ per atom, and is listed with 20 atoms in its primitive cell. On its own mesh of k-points, that structure's gap is zero in r²SCAN+rVV10.", "The relaxed crystal is itself among the listed phases, one from OQMD.", "No lower state came from starting with parallel or opposed spins. The first, coarse run had moments, which died in the relaxation."]}, "run_times": {"relaxation_and_ground_state": ["The learned potential PET-MAD, first guess at the structure, which DFT may not use (10 atoms): 7 s on 4 vCPUs (AMD EPYC).", "Our DFT code, r²SCAN+rVV10 single point, 15 runs: from 7 s (10 atoms, 150 k-points, light settings) to 2.1 min (20 atoms, 108 k-points, spin-polarised, light settings) on 4 vCPUs, summing to 9.3 min.", "Our DFT code, r²SCAN+rVV10 single point (20 atoms, 108 k-points, spin-polarised, light settings): 63 s on 16 vCPUs (Intel Xeon).", "Our DFT code, r²SCAN+rVV10 single point (20 atoms, 108 k-points, spin-polarised, light settings): 4 s on one H100 GPU.", "Our DFT code, r²SCAN+rVV10 relaxation (10 atoms, 150 k-points, spin-polarised, 6 steps): 50 s on 4 vCPUs (Intel Xeon Platinum 8488C).", "Our DFT code, r²SCAN+rVV10 single point with band energies (10 atoms, 189 k-points, bands at 92 k-points): 36 s on 4 vCPUs (Intel Xeon 6975P-C).", "Our DFT code, r²SCAN+rVV10 single point with density of states (10 atoms, 80 k-points, 640-point k-mesh for the density of states): 33 s on 4 vCPUs (Intel Xeon Platinum 8488C).", "Our DFT code, r²SCAN+rVV10+SOC single point with density of states (10 atoms, 80 k-points, 640-point k-mesh for the density of states): 2.3 min on 4 vCPUs (Intel Xeon 6975P-C).", "Together these used 72 vCPU-minutes and 4 s of an H100."]}}